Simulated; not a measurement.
{"formula": "TlNdTe2", "space_group": "R-3m", "property": "effective masses", "method": {"name": "r²SCAN+rVV10 without spin–orbit coupling or phonons, as the bare bands' conductivity masses, averaged over each edge's carriers at 300 K", "program": "Our DFT code and BoltzTraP2 26.3.1", "known_error": "We have no test with 4f electrons in the core, and in our tests against HSE06 with spin–orbit coupling, r²SCAN's mean masses were 8% off for the electrons of 12 semiconductors and 13% off for the holes of nine, which were mostly too light."}, "notes": ["A carrier's mass is the harmonic mean over directions.", "The distance to the next band is the least at one k-point, among the states within 0.1 eV of the edge.", "Spin–orbit coupling on its heavy atoms can change the masses markedly.", "Real 4f levels, which are left out, can lie within the gap, and then take the place of a band edge.", "Coordinates of k are in the reciprocal axes of the conventional cell.", "The remaining notes are on the crystal's structure and ground state.", "Nd is calculated as trivalent, with its 4f electrons held in the core, so their moment and levels are left out. Its PAW file is pslibrary's, regenerated with an added f projector that was set by agreement with VASP.", "Without spin–orbit coupling, a narrow gap in r²SCAN+rVV10 of a compound of Sb, Te, Hg or Tl can be too wide as well as too narrow.", "With spin–orbit coupling a gap in r²SCAN+rVV10 is usually too narrow, so it needn't be nearer the real one than the gap without.", "The ground state's values with spin–orbit coupling are our DFT code's without it, plus the changes that VASP finds in r²SCAN, since our DFT code can't add it with our PAW files that hold 4f electrons in the core."], "caution": "The crystal's structure or ground state is in some doubt; see the notes after the results.", "values": {"electron_mass_mₑ": 0.57, "electron_masses_by_direction_mₑ": {"in the ab plane": 0.4, "along c": 3.3}, "electron_density_of_states_mass_mₑ": 2.1, "effective_density_of_conduction_states_at_300_K_per_cm3": 7.4e+19, "conduction_bottom_at": "zone-boundary point k = (0, 0.5, 1)", "distance_to_the_next_conduction_band_eV": 0.92, "hole_mass_mₑ": 0.22, "hole_masses_by_direction_mₑ": {"in the ab plane": 0.24, "along c": 0.19}, "hole_density_of_states_mass_mₑ": 0.22, "effective_density_of_valence_states_at_300_K_per_cm3": 2.5e+18, "valence_top_at": "zone-boundary point k = (0, 0, 1.5)", "distance_to_the_next_valence_band_eV": 0.9}, "structure": {"cell": {"a": 4.529, "c": 24.226}, "sites": [["Tl", "3a", 0, 0, 0], ["Nd", "3b", 0, 0, 0.5], ["Te", "6c", 0, 0, 0.2412]], "relaxed_in": "r²SCAN+rVV10", "starting_structure": "a calculated one from the Materials Project"}, "ground_state": {"method": "r²SCAN+rVV10", "program": "our DFT code", "energy_above_hull_meV_per_atom": 0, "magnetic_order_without_4f_moments": "none"}, "notes_on_the_results": {"notes": ["The remaining notes are on the crystal's structure and ground state.", "The ground state's band edges weren't searched for again with spin–orbit coupling, so its gap with that may be too wide."]}, "run_times": {"this_property": ["Our DFT code, r²SCAN+rVV10 single point with band energies, 3 runs (4 atoms, 196 k-points): from 9 s (bands at 48 k-points) to 19 s (bands at 255 k-points) on 4 vCPUs (AMD EPYC), summing to 42 s.", "Our DFT code, r²SCAN+rVV10 single point with band energies, 3 runs (4 atoms, 196 k-points): from 5 s to 8 s (both of those: bands at 320 k-points) on 16 vCPUs (AMD EPYC), summing to 21 s.", "BoltzTraP2, band interpolation and Boltzmann transport (4 atoms, 2 bands, 713 irreducible k-points): 39 s on 4 vCPUs (AMD EPYC).", "Together these used 11 vCPU-minutes."]}}